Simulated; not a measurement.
{"formula": "BaMo2O2(P2O7)2", "space_group": "P2_1/c", "property": "infrared spectrum", "method": {"name": "r²SCAN+U (U = 2.7 eV on Mo), from the harmonic vibrations at Γ and the Born charges, with those charges from Berry phases, and with the electronic permittivity in HSE06", "program": "dft", "known_error": "In our tests of r²SCAN on 200 measured infrared and Raman lines of 41 crystals, half of the frequencies were within 1.6% and nine in ten within 7%, soft ones worst, but no intensity was compared with a measurement; none of those tests was on a magnet."}, "notes": ["In our tests HSE06's electronic permittivity was 5% below the measured one in MnO, and 7 to 25% below PBEsol+U's in four oxides.", "By symmetry, the optical modes are 33Ag + 33Bg, seen in Raman spectra alone; and 35Au + 34Bu, seen in infrared spectra alone.", "Only a few kinds of bond are examined in naming a mode's motion, so it may also stretch others.", "The lines are at their harmonic, transverse frequencies. Stability away from Γ wasn't calculated. Intensities are areas, averaged over directions and for a mole of the formula as it's written. A relative one has the largest as 100, and is null where symmetry forbids the line. Brackets give the direction of the field that is absorbed. Only the main shares of the kinetic energy are given.", "The remaining notes are on the crystal's structure and ground state.", "A real form can lie above another if it is made at high pressure or temperature. DFT can also misrank two forms, as r²SCAN puts rutile above anatase, and hcp Co above bcc.", "The gap in r²SCAN+U may be too narrow, but a U on Mo or W can also open a gap in a crystal that is really a metal.", "r²SCAN+U can choose the wrong magnetic order, or give one to a crystal that really has none.", "A U can give moments to a compound with one d electron that really has none, as it does the metal SrVO₃, and VO₂, whose ions really pair."], "caution": "The crystal's structure or ground state is in some doubt; see the notes after the results.", "values": {"infrared_active_lines": 69, "strongest_line_cm-1": 957, "its_intensity_km_per_mol": 4395, "total_intensity_km_per_mol": 21577, "highest_polar_longitudinal_frequency_cm-1": 1301, "lines": [{"frequency_cm-1": 35, "symmetry": "Au (∥ b)", "relative_intensity": 1, "raman_active": false, "kinetic_energy": "Ba 78%"}, {"frequency_cm-1": 46, "symmetry": "Bu (⊥ b)", "relative_intensity": 0, "raman_active": false, "kinetic_energy": "Ba 94%"}, {"frequency_cm-1": 52, "symmetry": "Au (∥ b)", "relative_intensity": 0, "raman_active": false, "kinetic_energy": "O 47%, Ba 35%"}, {"frequency_cm-1": 60, "symmetry": "Ag", "relative_intensity": null, "raman_active": true, "kinetic_energy": "O 50%, Mo 37%"}, {"frequency_cm-1": 68, "symmetry": "Au (∥ b)", "relative_intensity": 0, "raman_active": false, "kinetic_energy": "Ba 50%, O 27%"}, {"frequency_cm-1": 72, "symmetry": "Bg", "relative_intensity": null, "raman_active": true, "kinetic_energy": "O 47%, Mo 44%"}, {"frequency_cm-1": 78, "symmetry": "Bu (⊥ b)", "relative_intensity": 0, "raman_active": false, "kinetic_energy": "O 53%, Ba 32%"}, {"frequency_cm-1": 79, "symmetry": "Ag", "relative_intensity": null, "raman_active": true, "kinetic_energy": "O 49%, Mo 40%"}, {"frequency_cm-1": 85, "symmetry": "Bg", "relative_intensity": null, "raman_active": true, "kinetic_energy": "O 91%", "motion": "bends P₂O₇ groups"}, {"frequency_cm-1": 90, "symmetry": "Ag", "relative_intensity": null, "raman_active": true, "kinetic_energy": "O 59%, Mo 31%"}, {"frequency_cm-1": 91, "symmetry": "Au (∥ b)", "relative_intensity": 0, "raman_active": false, "kinetic_energy": "Ba 38%, O 38%, Mo 16%"}, {"frequency_cm-1": 97, "symmetry": "Au (∥ b)", "relative_intensity": 0, "raman_active": false, "kinetic_energy": "O 66%, Ba 29%"}, {"frequency_cm-1": 100, "symmetry": "Bu (⊥ b)", "relative_intensity": 1, "raman_active": false, "kinetic_energy": "Ba 53%, O 37%"}, {"frequency_cm-1": 105, "symmetry": "Bu (⊥ b)", "relative_intensity": 1, "raman_active": false, "kinetic_energy": "Ba 56%, O 30%"}, {"frequency_cm-1": 116, "symmetry": "Ag", "relative_intensity": null, "raman_active": true, "kinetic_energy": "O 74%, Mo 16%"}, {"frequency_cm-1": 117, "symmetry": "Ag", "relative_intensity": null, "raman_active": true, "kinetic_energy": "O 77%, P 21%"}, {"frequency_cm-1": 125, "symmetry": "Bu (⊥ b)", "relative_intensity": 0, "raman_active": false, "kinetic_energy": "O 87%", "motion": "bends P₂O₇ groups"}, {"frequency_cm-1": 125, "symmetry": "Bg", "relative_intensity": null, "raman_active": true, "kinetic_energy": "O 72%, P 22%"}, {"frequency_cm-1": 131, "symmetry": "Au (∥ b)", "relative_intensity": 0, "raman_active": false, "kinetic_energy": "O 49%, Ba 22%, Mo 19%"}, {"frequency_cm-1": 131, "symmetry": "Bg", "relative_intensity": null, "raman_active": true, "kinetic_energy": "O 67%, Mo 18%, P 15%"}, {"frequency_cm-1": 143, "symmetry": "Ag", "relative_intensity": null, "raman_active": true, "kinetic_energy": "O 62%, P 32%", "motion": "shifts P₂O₇ groups"}, {"frequency_cm-1": 147, "symmetry": "Bg", "relative_intensity": null, "raman_active": true, "kinetic_energy": "O 65%, Mo 20%"}, {"frequency_cm-1": 153, "symmetry": "Au (∥ b)", "relative_intensity": 0, "raman_active": false, "kinetic_energy": "O 69%, P 16%"}, {"frequency_cm-1": 154, "symmetry": "Bu (⊥ b)", "relative_intensity": 0, "raman_active": false, "kinetic_energy": "O 69%, P 16%"}, {"frequency_cm-1": 158, "symmetry": "Bu (⊥ b)", "relative_intensity": 0, "raman_active": false, "kinetic_energy": "O 72%, P 20%"}, {"frequency_cm-1": 161, "symmetry": "Au (∥ b)", "relative_intensity": 0, "raman_active": false, "kinetic_energy": "O 79%"}, {"frequency_cm-1": 163, "symmetry": "Ag", "relative_intensity": null, "raman_active": true, "kinetic_energy": "O 85%", "motion": "bends P₂O₇ groups"}, {"frequency_cm-1": 167, "symmetry": "Bg", "relative_intensity": null, "raman_active": true, "kinetic_energy": "O 71%, Mo 15%"}, {"frequency_cm-1": 173, "symmetry": "Bg", "relative_intensity": null, "raman_active": true, "kinetic_energy": "O 71%, Mo 20%"}, {"frequency_cm-1": 177, "symmetry": "Bu (⊥ b)", "relative_intensity": 4, "raman_active": false, "kinetic_energy": "O 66%, Mo 23%"}, {"frequency_cm-1": 179, "symmetry": "Ag", "relative_intensity": null, "raman_active": true, "kinetic_energy": "O 80%"}, {"frequency_cm-1": 181, "symmetry": "Au (∥ b)", "relative_intensity": 0, "raman_active": false, "kinetic_energy": "Mo 46%, O 43%"}, {"frequency_cm-1": 189, "symmetry": "Bu (⊥ b)", "relative_intensity": 0, "raman_active": false, "kinetic_energy": "O 79%"}, {"frequency_cm-1": 190, "symmetry": "Au (∥ b)", "relative_intensity": 0, "raman_active": false, "kinetic_energy": "O 77%", "motion": "turns P₂O₇ groups"}, {"frequency_cm-1": 203, "symmetry": "Ag", "relative_intensity": null, "raman_active": true, "kinetic_energy": "O 68%, Mo 22%"}, {"frequency_cm-1": 205, "symmetry": "Au (∥ b)", "relative_intensity": 0, "raman_active": false, "kinetic_energy": "O 78%, P 17%"}, {"frequency_cm-1": 206, "symmetry": "Bg", "relative_intensity": null, "raman_active": true, "kinetic_energy": "O 81%"}, {"frequency_cm-1": 213, "symmetry": "Bg", "relative_intensity": null, "raman_active": true, "kinetic_energy": "O 69%, P 20%"}, {"frequency_cm-1": 219, "symmetry": "Bu (⊥ b)", "relative_intensity": 1, "raman_active": false, "kinetic_energy": "O 62%, Mo 23%"}, {"frequency_cm-1": 221, "symmetry": "Ag", "relative_intensity": null, "raman_active": true, "kinetic_energy": "O 80%"}, {"frequency_cm-1": 235, "symmetry": "Au (∥ b)", "relative_intensity": 5, "raman_active": false, "kinetic_energy": "O 59%, Mo 30%"}, {"frequency_cm-1": 238, "symmetry": "Bu (⊥ b)", "relative_intensity": 1, "raman_active": false, "kinetic_energy": "O 81%"}, {"frequency_cm-1": 240, "symmetry": "Au (∥ b)", "relative_intensity": 1, "raman_active": false, "kinetic_energy": "O 77%"}, {"frequency_cm-1": 242, "symmetry": "Bg", "relative_intensity": null, "raman_active": true, "kinetic_energy": "O 65%, Mo 21%"}, {"frequency_cm-1": 250, "symmetry": "Bg", "relative_intensity": null, "raman_active": true, "kinetic_energy": "O 62%, Mo 30%"}, {"frequency_cm-1": 258, "symmetry": "Ag", "relative_intensity": null, "raman_active": true, "kinetic_energy": "O 68%, Mo 27%"}, {"frequency_cm-1": 263, "symmetry": "Au (∥ b)", "relative_intensity": 3, "raman_active": false, "kinetic_energy": "O 73%, Mo 22%"}, {"frequency_cm-1": 263, "symmetry": "Bu (⊥ b)", "relative_intensity": 15, "raman_active": false, "kinetic_energy": "O 59%, Mo 36%"}, {"frequency_cm-1": 266, "symmetry": "Bu (⊥ b)", "relative_intensity": 0, "raman_active": false, "kinetic_energy": "O 51%, Mo 37%"}, {"frequency_cm-1": 270, "symmetry": "Ag", "relative_intensity": null, "raman_active": true, "kinetic_energy": "O 77%"}, {"frequency_cm-1": 290, "symmetry": "Bg", "relative_intensity": null, "raman_active": true, "kinetic_energy": "O 62%, Mo 36%"}, {"frequency_cm-1": 320, "symmetry": "Bu (⊥ b)", "relative_intensity": 0, "raman_active": false, "kinetic_energy": "O 89%", "motion": "bends P₂O₇ groups"}, {"frequency_cm-1": 323, "symmetry": "Ag", "relative_intensity": null, "raman_active": true, "kinetic_energy": "O 91%", "motion": "bends P₂O₇ groups"}, {"frequency_cm-1": 326, "symmetry": "Bg", "relative_intensity": null, "raman_active": true, "kinetic_energy": "O 83%", "motion": "bends P₂O₇ groups"}, {"frequency_cm-1": 335, "symmetry": "Au (∥ b)", "relative_intensity": 1, "raman_active": false, "kinetic_energy": "O 84%", "motion": "bends P₂O₇ groups"}, {"frequency_cm-1": 337, "symmetry": "Ag", "relative_intensity": null, "raman_active": true, "kinetic_energy": "O 93%", "motion": "bends P₂O₇ groups"}, {"frequency_cm-1": 340, "symmetry": "Bu (⊥ b)", "relative_intensity": 0, "raman_active": false, "kinetic_energy": "O 83%", "motion": "bends P₂O₇ groups"}, {"frequency_cm-1": 343, "symmetry": "Au (∥ b)", "relative_intensity": 0, "raman_active": false, "kinetic_energy": "O 88%", "motion": "bends P₂O₇ groups"}, {"frequency_cm-1": 348, "symmetry": "Bg", "relative_intensity": null, "raman_active": true, "kinetic_energy": "O 80%", "motion": "bends P₂O₇ groups"}, {"frequency_cm-1": 354, "symmetry": "Au (∥ b)", "relative_intensity": 0, "raman_active": false, "kinetic_energy": "O 85%", "motion": "bends P₂O₇ groups"}, {"frequency_cm-1": 358, "symmetry": "Bu (⊥ b)", "relative_intensity": 4, "raman_active": false, "kinetic_energy": "O 91%", "motion": "bends P₂O₇ groups"}, {"frequency_cm-1": 358, "symmetry": "Bg", "relative_intensity": null, "raman_active": true, "kinetic_energy": "O 85%", "motion": "bends P₂O₇ groups"}, {"frequency_cm-1": 365, "symmetry": "Ag", "relative_intensity": null, "raman_active": true, "kinetic_energy": "O 77%", "motion": "bends P₂O₇ groups"}, {"frequency_cm-1": 367, "symmetry": "Au (∥ b)", "relative_intensity": 10, "raman_active": false, "kinetic_energy": "O 88%", "motion": "bends P₂O₇ groups"}, {"frequency_cm-1": 368, "symmetry": "Bg", "relative_intensity": null, "raman_active": true, "kinetic_energy": "O 88%"}, {"frequency_cm-1": 370, "symmetry": "Bu (⊥ b)", "relative_intensity": 0, "raman_active": false, "kinetic_energy": "O 84%", "motion": "bends P₂O₇ groups"}, {"frequency_cm-1": 374, "symmetry": "Ag", "relative_intensity": null, "raman_active": true, "kinetic_energy": "O 88%", "motion": "bends P₂O₇ groups"}, {"frequency_cm-1": 388, "symmetry": "Bu (⊥ b)", "relative_intensity": 19, "raman_active": false, "kinetic_energy": "O 82%"}, {"frequency_cm-1": 389, "symmetry": "Ag", "relative_intensity": null, "raman_active": true, "kinetic_energy": "O 87%"}, {"frequency_cm-1": 395, "symmetry": "Au (∥ b)", "relative_intensity": 5, "raman_active": false, "kinetic_energy": "O 86%"}, {"frequency_cm-1": 402, "symmetry": "Bg", "relative_intensity": null, "raman_active": true, "kinetic_energy": "O 93%", "motion": "bends P₂O₇ groups"}, {"frequency_cm-1": 418, "symmetry": "Ag", "relative_intensity": null, "raman_active": true, "kinetic_energy": "O 82%", "motion": "bends P₂O₇ groups"}, {"frequency_cm-1": 419, "symmetry": "Au (∥ b)", "relative_intensity": 7, "raman_active": false, "kinetic_energy": "O 90%", "motion": "bends P₂O₇ groups"}, {"frequency_cm-1": 424, "symmetry": "Bg", "relative_intensity": null, "raman_active": true, "kinetic_energy": "O 90%", "motion": "bends P₂O₇ groups"}, {"frequency_cm-1": 428, "symmetry": "Bu (⊥ b)", "relative_intensity": 0, "raman_active": false, "kinetic_energy": "O 89%", "motion": "bends P₂O₇ groups"}, {"frequency_cm-1": 485, "symmetry": "Bg", "relative_intensity": null, "raman_active": true, "kinetic_energy": "O 69%, P 30%", "motion": "bends P₂O₇ groups"}, {"frequency_cm-1": 493, "symmetry": "Au (∥ b)", "relative_intensity": 0, "raman_active": false, "kinetic_energy": "O 74%, P 21%", "motion": "bends P₂O₇ groups"}, {"frequency_cm-1": 495, "symmetry": "Bu (⊥ b)", "relative_intensity": 3, "raman_active": false, "kinetic_energy": "O 86%", "motion": "bends P₂O₇ groups"}, {"frequency_cm-1": 500, "symmetry": "Ag", "relative_intensity": null, "raman_active": true, "kinetic_energy": "O 81%, P 16%", "motion": "bends P₂O₇ groups"}, {"frequency_cm-1": 505, "symmetry": "Bu (⊥ b)", "relative_intensity": 12, "raman_active": false, "kinetic_energy": "O 63%, P 36%", "motion": "bends P₂O₇ groups"}, {"frequency_cm-1": 507, "symmetry": "Au (∥ b)", "relative_intensity": 8, "raman_active": false, "kinetic_energy": "O 67%, P 32%", "motion": "bends P₂O₇ groups"}, {"frequency_cm-1": 514, "symmetry": "Ag", "relative_intensity": null, "raman_active": true, "kinetic_energy": "O 67%, P 31%", "motion": "bends P₂O₇ groups"}, {"frequency_cm-1": 520, "symmetry": "Bg", "relative_intensity": null, "raman_active": true, "kinetic_energy": "O 64%, P 33%", "motion": "bends P₂O₇ groups"}, {"frequency_cm-1": 526, "symmetry": "Bu (⊥ b)", "relative_intensity": 1, "raman_active": false, "kinetic_energy": "O 70%, P 27%", "motion": "bends P₂O₇ groups"}, {"frequency_cm-1": 527, "symmetry": "Ag", "relative_intensity": null, "raman_active": true, "kinetic_energy": "O 65%, P 30%", "motion": "bends P₂O₇ groups"}, {"frequency_cm-1": 528, "symmetry": "Au (∥ b)", "relative_intensity": 0, "raman_active": false, "kinetic_energy": "O 66%, P 26%", "motion": "bends P₂O₇ groups"}, {"frequency_cm-1": 528, "symmetry": "Bg", "relative_intensity": null, "raman_active": true, "kinetic_energy": "O 73%, P 23%", "motion": "bends P₂O₇ groups"}, {"frequency_cm-1": 546, "symmetry": "Ag", "relative_intensity": null, "raman_active": true, "kinetic_energy": "O 64%, P 32%", "motion": "bends P₂O₇ groups"}, {"frequency_cm-1": 552, "symmetry": "Bu (⊥ b)", "relative_intensity": 0, "raman_active": false, "kinetic_energy": "O 68%, P 30%", "motion": "bends P₂O₇ groups"}, {"frequency_cm-1": 555, "symmetry": "Bg", "relative_intensity": null, "raman_active": true, "kinetic_energy": "O 78%, P 21%", "motion": "bends P₂O₇ groups"}, {"frequency_cm-1": 570, "symmetry": "Au (∥ b)", "relative_intensity": 0, "raman_active": false, "kinetic_energy": "O 68%, P 26%", "motion": "bends P₂O₇ groups"}, {"frequency_cm-1": 586, "symmetry": "Au (∥ b)", "relative_intensity": 3, "raman_active": false, "kinetic_energy": "O 73%, P 27%", "motion": "bends P₂O₇ groups"}, {"frequency_cm-1": 594, "symmetry": "Ag", "relative_intensity": null, "raman_active": true, "kinetic_energy": "O 72%, P 28%", "motion": "bends P₂O₇ groups"}, {"frequency_cm-1": 602, "symmetry": "Bu (⊥ b)", "relative_intensity": 10, "raman_active": false, "kinetic_energy": "O 68%, P 27%", "motion": "bends P₂O₇ groups"}, {"frequency_cm-1": 611, "symmetry": "Bu (⊥ b)", "relative_intensity": 3, "raman_active": false, "kinetic_energy": "O 76%, P 24%", "motion": "bends P₂O₇ groups"}, {"frequency_cm-1": 613, "symmetry": "Au (∥ b)", "relative_intensity": 0, "raman_active": false, "kinetic_energy": "O 74%, P 25%", "motion": "bends P₂O₇ groups"}, {"frequency_cm-1": 616, "symmetry": "Ag", "relative_intensity": null, "raman_active": true, "kinetic_energy": "O 74%, P 25%", "motion": "bends P₂O₇ groups"}, {"frequency_cm-1": 620, "symmetry": "Bg", "relative_intensity": null, "raman_active": true, "kinetic_energy": "O 69%, P 29%", "motion": "bends P₂O₇ groups"}, {"frequency_cm-1": 625, "symmetry": "Bg", "relative_intensity": null, "raman_active": true, "kinetic_energy": "O 71%, P 22%", "motion": "bends P₂O₇ groups"}, {"frequency_cm-1": 734, "symmetry": "Au (∥ b)", "relative_intensity": 2, "raman_active": false, "kinetic_energy": "P 58%, O 41%", "motion": "stretches P–O symmetrically"}, {"frequency_cm-1": 739, "symmetry": "Bu (⊥ b)", "relative_intensity": 3, "raman_active": false, "kinetic_energy": "P 58%, O 41%", "motion": "stretches P–O symmetrically"}, {"frequency_cm-1": 760, "symmetry": "Bg", "relative_intensity": null, "raman_active": true, "kinetic_energy": "P 53%, O 46%", "motion": "stretches P–O symmetrically"}, {"frequency_cm-1": 763, "symmetry": "Ag", "relative_intensity": null, "raman_active": true, "kinetic_energy": "P 55%, O 45%", "motion": "stretches P–O symmetrically"}, {"frequency_cm-1": 942, "symmetry": "Bg", "relative_intensity": null, "raman_active": true, "kinetic_energy": "O 82%, P 18%", "motion": "stretches P–O"}, {"frequency_cm-1": 945, "symmetry": "Ag", "relative_intensity": null, "raman_active": true, "kinetic_energy": "O 82%, P 18%", "motion": "stretches P–O"}, {"frequency_cm-1": 946, "symmetry": "Bu (⊥ b)", "relative_intensity": 30, "raman_active": false, "kinetic_energy": "O 81%, P 18%", "motion": "stretches P–O"}, {"frequency_cm-1": 957, "symmetry": "Au (∥ b)", "relative_intensity": 100, "raman_active": false, "kinetic_energy": "O 69%, P 30%", "motion": "stretches P–O antisymmetrically"}, {"frequency_cm-1": 966, "symmetry": "Ag", "relative_intensity": null, "raman_active": true, "kinetic_energy": "O 60%, P 40%", "motion": "stretches P–O antisymmetrically"}, {"frequency_cm-1": 971, "symmetry": "Au (∥ b)", "relative_intensity": 16, "raman_active": false, "kinetic_energy": "O 71%, P 29%", "motion": "stretches P–O antisymmetrically"}, {"frequency_cm-1": 1004, "symmetry": "Bu (⊥ b)", "relative_intensity": 30, "raman_active": false, "kinetic_energy": "O 83%", "motion": "stretches Mo–O"}, {"frequency_cm-1": 1006, "symmetry": "Ag", "relative_intensity": null, "raman_active": true, "kinetic_energy": "O 84%", "motion": "stretches Mo–O"}, {"frequency_cm-1": 1007, "symmetry": "Bg", "relative_intensity": null, "raman_active": true, "kinetic_energy": "O 77%, P 17%"}, {"frequency_cm-1": 1007, "symmetry": "Au (∥ b)", "relative_intensity": 0, "raman_active": false, "kinetic_energy": "O 82%", "motion": "stretches Mo–O"}, {"frequency_cm-1": 1017, "symmetry": "Bg", "relative_intensity": null, "raman_active": true, "kinetic_energy": "O 71%, P 23%", "motion": "stretches P–O antisymmetrically"}, {"frequency_cm-1": 1039, "symmetry": "Ag", "relative_intensity": null, "raman_active": true, "kinetic_energy": "O 77%, P 22%", "motion": "stretches P–O antisymmetrically"}, {"frequency_cm-1": 1039, "symmetry": "Bu (⊥ b)", "relative_intensity": 3, "raman_active": false, "kinetic_energy": "O 84%, P 15%", "motion": "stretches P–O"}, {"frequency_cm-1": 1042, "symmetry": "Bu (⊥ b)", "relative_intensity": 74, "raman_active": false, "kinetic_energy": "O 64%, P 36%", "motion": "stretches P–O antisymmetrically"}, {"frequency_cm-1": 1044, "symmetry": "Au (∥ b)", "relative_intensity": 1, "raman_active": false, "kinetic_energy": "O 78%, P 21%", "motion": "stretches P–O antisymmetrically"}, {"frequency_cm-1": 1048, "symmetry": "Bg", "relative_intensity": null, "raman_active": true, "kinetic_energy": "O 76%, P 23%", "motion": "stretches P–O antisymmetrically"}, {"frequency_cm-1": 1052, "symmetry": "Au (∥ b)", "relative_intensity": 1, "raman_active": false, "kinetic_energy": "O 82%, P 18%", "motion": "stretches P–O"}, {"frequency_cm-1": 1054, "symmetry": "Ag", "relative_intensity": null, "raman_active": true, "kinetic_energy": "O 77%, P 23%", "motion": "stretches P–O antisymmetrically"}, {"frequency_cm-1": 1063, "symmetry": "Bu (⊥ b)", "relative_intensity": 17, "raman_active": false, "kinetic_energy": "O 85%", "motion": "stretches P–O"}, {"frequency_cm-1": 1066, "symmetry": "Bg", "relative_intensity": null, "raman_active": true, "kinetic_energy": "O 78%, P 22%", "motion": "stretches P–O antisymmetrically"}, {"frequency_cm-1": 1066, "symmetry": "Au (∥ b)", "relative_intensity": 0, "raman_active": false, "kinetic_energy": "O 79%, P 21%", "motion": "stretches P–O"}, {"frequency_cm-1": 1079, "symmetry": "Bg", "relative_intensity": null, "raman_active": true, "kinetic_energy": "O 79%, P 19%", "motion": "stretches P–O"}, {"frequency_cm-1": 1093, "symmetry": "Ag", "relative_intensity": null, "raman_active": true, "kinetic_energy": "O 69%, P 31%", "motion": "stretches P–O"}, {"frequency_cm-1": 1094, "symmetry": "Bu (⊥ b)", "relative_intensity": 39, "raman_active": false, "kinetic_energy": "O 62%, P 38%", "motion": "stretches P–O antisymmetrically"}, {"frequency_cm-1": 1098, "symmetry": "Ag", "relative_intensity": null, "raman_active": true, "kinetic_energy": "O 76%, P 22%", "motion": "stretches P–O"}, {"frequency_cm-1": 1120, "symmetry": "Bu (⊥ b)", "relative_intensity": 3, "raman_active": false, "kinetic_energy": "O 69%, P 30%", "motion": "stretches P–O antisymmetrically"}, {"frequency_cm-1": 1167, "symmetry": "Au (∥ b)", "relative_intensity": 3, "raman_active": false, "kinetic_energy": "O 64%, P 35%", "motion": "stretches P–O antisymmetrically"}, {"frequency_cm-1": 1187, "symmetry": "Bg", "relative_intensity": null, "raman_active": true, "kinetic_energy": "O 64%, P 36%", "motion": "stretches P–O antisymmetrically"}, {"frequency_cm-1": 1243, "symmetry": "Bu (⊥ b)", "relative_intensity": 34, "raman_active": false, "kinetic_energy": "O 60%, P 40%", "motion": "stretches P–O antisymmetrically"}, {"frequency_cm-1": 1247, "symmetry": "Ag", "relative_intensity": null, "raman_active": true, "kinetic_energy": "O 60%, P 40%", "motion": "stretches P–O antisymmetrically"}, {"frequency_cm-1": 1250, "symmetry": "Bg", "relative_intensity": null, "raman_active": true, "kinetic_energy": "O 59%, P 41%", "motion": "stretches P–O antisymmetrically"}, {"frequency_cm-1": 1254, "symmetry": "Au (∥ b)", "relative_intensity": 2, "raman_active": false, "kinetic_energy": "O 59%, P 41%", "motion": "stretches P–O antisymmetrically"}]}, "structure": {"cell": {"a": 6.482, "b": 12.419, "c": 9.184, "beta": 123.85}, "sites": [["Ba", "2a", 0, 0, 0], ["Mo", "4e", 0.4601, 0.1895, 0.6601], ["P", "4e", 0.1238, 0.6931, 0.9338], ["P", "4e", 0.3447, 0.5556, 0.2499], ["O", "4e", 0.1547, 0.211, 0.6627], ["O", "4e", 0.1802, 0.5297, 0.3086], ["O", "4e", 0.1824, 0.5863, 0.0459], ["O", "4e", 0.1884, 0.6719, 0.8001], ["O", "4e", 0.2753, 0.7165, 0.5594], ["O", "4e", 0.326, 0.1542, 0.4516], ["O", "4e", 0.4664, 0.1474, 0.1517], ["O", "4e", 0.4938, 0.5387, 0.7419]], "relaxed_in": "r²SCAN+U (U = 2.7 eV on Mo)", "starting_structure": "a measured one from the Crystallography Open Database"}, "ground_state": {"method": "r²SCAN+U", "program": "dft", "energy_above_hull_meV_per_atom": 6, "magnetic_order": "antiferromagnetic", "kind_of_order_is_decided_in_this_method": false}, "notes_on_the_results": {"notes": ["The Born charges, as means over directions and each element's atoms, are 2.91 for Ba, 4.91 for Mo, 4.07 for P and −1.81 for O. A line's dipole needn't follow from the mean Born charges, since their principal values run from 2.38 to 3.44 for Ba, from 3.37 to 5.00 for P and from −4.29 to −0.61 for O.", "The remaining notes are on the crystal's structure and ground state.", "The crystal lies 6 meV per atom above another structure of this formula, one from the Materials Project in space group P2_1/c too but with its atoms arranged differently.", "The magnetic order is undecided, since the lowest states are too close to rank with confidence.", "The gap depends on the order: in r²SCAN+U and on the same k-points, another state, with a net moment of 1.0 μB per formula unit, has a gap that is 0.06 eV narrower."]}, "run_times": {"this_property": ["r²SCAN+U finite-difference Γ-point phonons with their ground state (46 atoms, 36 k-points, spin-polarised): 97 min on 16 vCPUs (Intel Xeon).", "r²SCAN+U single point with Berry-phase polarisation, 70 runs (46 atoms, 60 k-points, spin-polarised): 56 s to 3.5 min each on 16 vCPUs, summing to 2.5 h.", "HSE06 single point (46 atoms, 8 k-points, spin-polarised): 16 min on 16 vCPUs (Intel Xeon).", "HSE06 DFPT permittivity and Born charges with their ground state (46 atoms, 8 k-points, further k-points of its own for the field's response, spin-polarised): 12 min on 32 vCPUs (Intel Xeon).", "Together these used 77 vCPU-hours."]}}